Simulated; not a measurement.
{"formula": "VPO4", "space_group": "Cmcm", "property": "surface energy and band edges", "of": {"face": "(1 1 2)", "termination": "O, with O at 0.98 Å beneath it as cut"}, "method": {"name": "r²SCAN+U (U = 1 eV on V) on a slab, with HSE06 for the band edges that are marked so", "program": "dft", "known_error": "Magnets with a gap are untested, and on ten faces of other crystals ionisation energies were on average 0.8 eV too low in r²SCAN and 0.4 eV off in HSE06, and up to 1.7 and 1.1 too low. No slab in those tests had a U."}, "notes": ["The slab was started in the crystal's magnetic order, and no other was tried at the face.", "The band edges are the crystal's own, and leave out the face's states in the gap.", "The moments are sizes, for each element's outermost atoms, however deep those lie. Each is within a sphere whose radius is about 0.4 of its atom's shortest bond, so a change in that bond at the face changes the value by that alone.", "The cut isn't flat, but goes round some atoms.", "The cut breaks 11.9 V–O (1.93 to 2.09 Å) bonds per nm², for the two new faces together.", "The slab is bare and stoichiometric. A learned potential (PET-OMat) chose its cut and starting positions, from which r²SCAN+U relaxed it, with its middle held. A reconstruction may have been missed.", "The remaining notes are on the crystal's structure and ground state.", "In our tests on oxides, the gap in r²SCAN with a U missed measured ones by 0.5 eV on average, and was about as often too wide as too narrow.", "r²SCAN+U can choose the wrong magnetic order, or give one to a crystal that really has none."], "caution": "Some of these results are doubtful; see the notes after them.", "structure": {"cell": {"a": 5.25, "b": 7.811, "c": 6.296}, "sites": [["V", "4a", 0, 0, 0], ["P", "4c", 0, 0.3504, 0.25], ["O", "8f", 0, 0.2438, 0.0483], ["O", "8g", 0.2431, 0.4659, 0.25]], "relaxed_in": "r²SCAN+U (U = 1 eV on V)", "starting_structure": "a measured one from the Crystallography Open Database", "slab": {"atoms": 168, "thickness_A": 17.9, "surface_cell": {"a": 9.41, "b": 11.32, "gamma": 71.7}}}, "values": {"surface_energy_J_per_m2": 0.86, "ionisation_energy_eV": 6.57, "electron_affinity_eV": 5.07, "ionisation_energy_hse06_eV": 7.61, "electron_affinity_hse06_eV": 4.43, "gap_at_face_eV": 1.27, "filled_surface_states_above_valence_top_eV": 0.23, "tensile_surface_stress_averaged_over_directions_N_per_m": 1.9, "outer_atoms_move_out_from_slab_middle_A": {"O": -0.4}, "moment_within_spheres_of_topmost_atoms_μB": {"V": 1.52}, "their_moment_within_spheres_in_the_crystal_μB": {"V": 1.52}}, "ground_state": {"method": "r²SCAN+U", "program": "dft", "energy_above_hull_meV_per_atom": 0, "magnetic_order": "antiferromagnetic"}, "notes_on_the_results": {"notes": ["Relaxing moves O atoms by up to 1.3 Å, so the values are of a face that has rearranged, and may no longer end as it was cut.", "In HSE06 the crystal and the slab may have their open shells in different states, so its band edges are less sure.", "In the slab's middle, the orbitals that have a U started from the crystal's own filling. Near its faces they went on from a thinner slab's, which had started from that too. The free atoms were slightly shaken. Some or all of the outer V ions ended in another filling than the crystal's. The outer ions' other fillings weren't searched, and one may lie lower."]}, "run_times": {"this_property": ["The learned potential PET-OMat, first guess at the structure, which DFT may not use (24 atoms): 10 s on 4 vCPUs (AMD EPYC).", "The learned potential PET-OMat, screening and relaxations of candidate slabs, 4 runs: from 3.5 min (at most 96 atoms, 1 face) to 9.8 min (at most 96 atoms, 8 faces) on 16 vCPUs (AMD EPYC), summing to 25 min.", "r²SCAN+U relaxation in a fixed cell, 8 runs (spin-polarised): from 51 s (24 atoms, 60 k-points, 6 steps) to 8.9 min (168 atoms, 4 k-points, cell with vacuum, 7 steps) on 16 vCPUs (AMD EPYC), summing to 39 min.", "r²SCAN+U single point (24 atoms, 60 k-points, spin-polarised): 37 s on 4 vCPUs (AMD EPYC).", "r²SCAN+U single point, 9 runs (spin-polarised): from 17 s (48 atoms, 24 k-points) to 4.2 min (168 atoms, 6 k-points, cell with vacuum) on 16 vCPUs (AMD EPYC), summing to 16 min.", "r²SCAN+U single point with band energies, 2 runs (6 k-points, spin-polarised, cell with vacuum): 7.6 min (144 atoms, bands at 17 k-points) and 9.5 min (168 atoms, bands at 14 k-points) on 16 vCPUs (AMD EPYC).", "r²SCAN+U single point with band energies (24 atoms, 36 k-points, bands at 1 k-point, spin-polarised): 21 s on 4 vCPUs (AMD EPYC).", "HSE06 single point with band energies (24 atoms, 36 k-points, bands at 1 k-point, spin-polarised): 44 s on 16 vCPUs (AMD EPYC).", "HSE06 single point, 2 runs (4 k-points, spin-polarised, cell with vacuum): 2.0 h (96 atoms) and 4.0 h (120 atoms) on 32 vCPUs.", "Together these used 219 vCPU-hours.", "These runs were for 3 cuts of its faces together."]}}